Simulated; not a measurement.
{"formula": "(NH4)6Sb4(SO4)3F12", "space_group": "P3", "property": "the electronic and static permittivities, Born charges and optical vibrations at Γ", "method": {"name": "the dielectric response, starting from the crystal as relaxed in r²SCAN+rVV10", "program": "our DFT code", "run_in": "r²SCAN+rVV10", "as_run": ["Our DFT code calculated the response to a field by perturbation theory in r²SCAN, and the vibrations at Γ from displacements in r²SCAN+rVV10, for the relaxed crystal."], "by_quantity": ["birefringence: r²SCAN, of the electrons alone, at long wavelengths; in size", "electronic permittivity: r²SCAN", "refractive index: r²SCAN, of the electrons alone, at long wavelengths"], "in_general": "Perturbation theory gives the electronic permittivity and, except in most magnets, the Born charges. Where it can't take the ground state's functional, another stands in. Harmonic vibrations give the ions' part. Against measurements, r²SCAN's electronic permittivity was typically 5% off (HSE06's 2%), at worst 31% high or 66% low, and the top frequency 3%. Across 120 crystals, r²SCAN's static permittivity was typically 4% off below 20, and 21% above. Our DFT code gives the electrons' response and force constants. A repeat uses VASP. Our own scripts take slopes where runs give only forces or Berry phases, impose symmetry and sum rules, find the modes, and apply Gonze and Lee's formulas."}, "notes": ["Our DFT code calculated the response to a field by perturbation theory in r²SCAN, and the vibrations at Γ from displacements in r²SCAN+rVV10, for the relaxed crystal."], "values": {"electronic_permittivity": "2.57 (in r²SCAN)", "static_permittivity": 8.0, "refractive_index": "1.604 (in r²SCAN)", "birefringence": "0.008 (in r²SCAN)", "lowest_optical_vibration_at_Γ_in_cm⁻¹": 26, "highest_vibration_at_Γ_without_the_longitudinal_shift_in_cm⁻¹": 3480, "highest_vibration_at_Γ_with_the_longitudinal_shift_in_cm⁻¹": 3481}, "structure": {"cell": {"a": 16.797, "c": 7.415}, "sites": [["N", "3d", 0.0211, 0.2666, 0], ["N", "3d", 0.0571, 0.4885, 0.7067], ["N", "3d", 0.1341, 0.7418, 0.4813], ["N", "3d", 0.2664, 0.2355, 0.7831], ["N", "3d", 0.3878, 0.12, 0.3529], ["N", "3d", 0.4597, 0.3931, 0.1508], ["H", "3d", 0.0021, 0.5638, 0.1687], ["H", "3d", -0.0225, 0.204, 0.058], ["H", "3d", 0.0291, 0.7943, 0.7607], ["H", "3d", 0.0423, 0.2565, 0.8762], ["H", "3d", 0.0423, 0.479, 0.5705], ["H", "3d", 0.1165, 0.6834, 0.4084], ["H", "3d", 0.0773, 0.5545, 0.7449], ["H", "3d", 0.0779, 0.3006, 0.0809], ["H", "3d", 0.1077, 0.4731, 0.7349], ["H", "3d", 0.091, 0.7669, 0.4503], ["H", "3d", 0.2004, 0.7894, 0.4479], ["H", "3d", 0.1316, 0.7277, 0.6157], ["H", "3d", 0.2589, 0.1739, 0.741], ["H", "3d", 0.2814, 0.2447, 0.919], ["H", "3d", 0.3154, 0.0111, 0.987], ["H", "3d", 0.3187, 0.2873, 0.7094], ["H", "3d", 0.3317, 0.119, 0.2962], ["H", "3d", 0.3909, 0.0624, 0.3182], ["H", "3d", 0.405, 0.3283, 0.1726], ["H", "3d", 0.383, 0.1217, 0.4903], ["H", "3d", 0.4471, 0.1767, 0.3112], ["H", "3d", 0.4455, 0.0012, 0.7753], ["H", "3d", 0.5111, 0.4087, 0.2432], ["H", "3d", 0.4837, 0.3982, 0.0215], ["Sb", "1a", 0, 0, 0.0071], ["Sb", "1b", "1/3", "2/3", 0.4813], ["Sb", "1c", "2/3", "1/3", 0.3913], ["Sb", "3d", 0.019, 0.1529, 0.5064], ["Sb", "3d", 0.2246, 0.7299, 0.9819], ["Sb", "3d", 0.5016, 0.202, 0.8694], ["S", "3d", 0.1209, 0.5133, 0.254], ["S", "3d", 0.1957, 0.1765, 0.2332], ["S", "3d", 0.4967, 0.3652, 0.6036], ["O", "3d", 0.0175, 0.8208, 0.4221], ["O", "3d", 0.0445, 0.8816, 0.1175], ["O", "3d", 0.0314, 0.4495, 0.3332], ["O", "3d", 0.1278, 0.4841, 0.0671], ["O", "3d", 0.1311, 0.6068, 0.2433], ["O", "3d", 0.201, 0.0898, 0.2389], ["O", "3d", 0.1961, 0.5165, 0.365], ["O", "3d", 0.2827, 0.2521, 0.1672], ["O", "3d", 0.4158, 0.3718, 0.5546], ["O", "3d", 0.4721, 0.2664, 0.61], ["O", "3d", 0.5305, 0.4057, 0.7864], ["O", "3d", 0.5718, 0.4138, 0.4702], ["F", "3d", 0.0555, 0.2659, 0.3768], ["F", "3d", 0.1011, 0.6604, 0.8646], ["F", "3d", 0.1041, 0.0345, 0.8406], ["F", "3d", 0.1014, 0.2357, 0.6985], ["F", "3d", 0.1697, 0.7869, 0.1198], ["F", "3d", 0.1818, 0.4285, 0.7882], ["F", "3d", 0.2361, 0.6555, 0.6478], ["F", "3d", 0.2487, 0.0747, 0.6201], ["F", "3d", 0.3963, 0.2059, 0.9706], ["F", "3d", 0.4163, 0.0997, 0.7186], ["F", "3d", 0.4633, 0.0976, 0.0393], ["F", "3d", 0.5605, 0.2764, 0.2248]], "relaxed_in": "r²SCAN+rVV10", "starting_structure": "one from the Crystallography Open Database (Waskowska and Lis, Acta Crystallographica C (39,1983-), 1988), to which we added H by geometry, and in which we moved one misplaced Sb site"}, "notes_on_the_results": {"notes": ["Electronic permittivity ε∞, with the ions held: 2.56 in the plane of a and b and 2.59 along c, with a mean of 2.57. Well below the gap and above the vibrations, the mean gives a refractive index of 1.604, and the birefringence is 0.008, with the higher index for a field along c.", "Born charges in e, as means over directions, with their range over an element's sites: N −0.69 to −0.57, H +0.42 to +0.59, Sb +3.48 to +3.74, S +3.55 to +3.63, O −1.70 to −1.51, F −1.25 to −1.02.", "Static permittivity, with the ions free and the cell held: 8.09 in the plane of a and b and 7.74 along c, with a mean of 7.98. Of the 5.40 that the ions add to the mean, 0.25 comes from the vibration at 155 cm⁻¹ (kinetic energy 31% F, 30% N, 15% O and 11% H). The lowest vibration that adds 0.1 or more is at 69 cm⁻¹ (39% F, 26% Sb and 21% O), and adds 0.14. The polar vibrations' mean frequency, weighted by what each adds and taken over inverse squares, is 132 cm⁻¹. That leaves out those under 49 cm⁻¹, which together add only 0.09.", "Optical vibrations at Γ, without the longitudinal shift, run from 26 to 3480 cm⁻¹, and number 546. The lowest one's kinetic energy is 47% Sb, 25% F and 14% O, and the highest one's 93% H. With the field that a long polar wave brings, the highest frequency in any direction is 3481 cm⁻¹."]}, "run_times": {"this_calculation": ["Our DFT code, r²SCAN+rVV10 finite-difference Γ-point phonons with their ground state (183 atoms, 9 k-points): 3.6 h on 16 vCPUs (AMD EPYC).", "Our DFT code, r²SCAN DFPT permittivity and Born charges with their ground state (183 atoms, 9 k-points, further k-points of its own for the field's response): 3.2 min on 16 vCPUs (AMD EPYC).", "Together these used 59 vCPU-hours."]}}